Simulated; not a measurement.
{"formula": "SbSI", "space_group": "Pnma", "property": "relaxed structure and ground state", "method": {"name": "r²SCAN+rVV10", "program": "dft", "spin_orbit_shift_from": {"band gap": "r²SCAN+rVV10+SOC", "formation energy": "r²SCAN+rVV10+SOC"}, "in_general": "The crystal is relaxed with density functional theory in a plane-wave PAW code, using r²SCAN+rVV10, with spin. That is r²SCAN, a meta-GGA functional, with the nonlocal rVV10 term for dispersion forces. DFT starts from a learned potential's guess (PET-MAD or PET-OMat) where that lies near the starting structure, and from the starting structure too where the guess goes far. A few collinear magnetic orders are tried wherever a moment survives, and the relaxation keeps the starting symmetry unless such an order lowers it. All this is at 0 K, for perfectly ordered crystals, without zero-point energy, spin–orbit coupling or a Hubbard U."}, "values": {"volume_Å3_per_atom": 30.07, "density_g_per_cm3": 5.17, "formation_energy_eV_per_atom": -0.379, "cohesive_energy_eV_per_atom": 2.82, "band_gap_eV": 1.88, "least_direct_gap_eV": 1.96, "formation_energy_with_spin_orbit_eV_per_atom": -0.366, "band_gap_with_spin_orbit_eV": 1.66, "magnetic_order": "none"}, "structure": {"cell": {"a": 8.633, "b": 4.087, "c": 10.227}, "sites": [["Sb", "4c", 0.1176, 0.25, 0.1238], ["S", "4c", 0.346, 0.25, 0.4548], ["I", "4c", 0.0088, 0.25, 0.6731]], "relaxed_in": "r²SCAN+rVV10", "starting_structure": "a measured one from the Crystallography Open Database", "before_relaxation": {"space_group": "Pnma", "cell": {"a": 8.52, "b": 4.1, "c": 10.13}, "sites": [["Sb", "4c", 0.1189, 0.25, 0.1243], ["S", "4c", 0.3404, 0.25, 0.4502], ["I", "4c", 0.008, 0.25, 0.6724]]}}, "measured": ["Measured at an unlisted temperature: a = 8.520 Å, b = 4.100 Å and c = 10.130 Å (Kikuchi et al., Journal of the Physical Society of Japan 23, 337, 1967; COD 1537520). The relaxed volume is 2.0% larger. In the measured cell, the relaxed fractional coordinates put every atom within 0.07 Å of its measured place."], "notes_on_the_results": {"notes": ["Relaxed SbSI: space group Pnma, 12 atoms in the primitive cell, 30.07 Å³ per atom, 5.17 g/cm³", "Neighbours: Sb has 3 S (1 at 2.48 and 2 at 2.70 Å) and 2 I at 3.11 Å. S has 3 Sb (1 at 2.48 and 2 at 2.70 Å). I has 2 Sb at 3.11 Å (82° apart). The shortest Sb–Sb distance is 3.84 Å.", "The strongest bonds, judged by their lengths, form chains, and the shortest contact between those is S–I at 3.67 Å.", "Formation energy: −0.379 eV per atom, from rhombohedral Sb (space group R-3m), orthorhombic S₈ (space group Fddd) and solid I₂ (space group Cmce).", "Magnetism: no moments survive from a start with parallel spins.", "Band gap (r²SCAN+rVV10): 1.88 eV, indirect, from a point near k = (0, 0.2, 0) to a point near k = (0.33, 0, 0.44). The least direct gap is 1.96 eV, at a point near k = (0.25, 0, 0.38). Here k is in the reciprocal axes of the conventional cell.", "Band gap in r²SCAN+rVV10, with spin–orbit coupling: 1.66 eV, against 1.88 eV without it. With it the least direct gap is 1.78 eV.", "In r²SCAN+rVV10 the coupling raises the formation energy by 0.013 eV per atom, to −0.366."]}, "run_times": {"this_calculation": ["r²SCAN+rVV10 single point, 2 runs (12 atoms): 16 s (16 k-points) and 73 s (36 k-points, spin-polarised) on 4 vCPUs (Intel Xeon).", "r²SCAN+rVV10 relaxation, 2 runs (12 atoms): 29 s (120 k-points, 4 steps) and 46 s (36 k-points, 10 steps) on 16 vCPUs (Intel Xeon).", "r²SCAN+rVV10 single point with band energies, 4 runs (12 atoms, 36 k-points): from 8 s (bands at 37 k-points) to 24 s (bands at 30 k-points) on 16 vCPUs (Intel Xeon), summing to 54 s.", "r²SCAN+rVV10 single point with band energies, 2 runs (12 atoms, 36 k-points): 17 s (bands at 7 k-points) and 30 s (bands at 10 k-points) on 4 vCPUs.", "r²SCAN+rVV10+SOC single point with band energies, 2 runs (12 atoms, 16 k-points): 34 s (bands at 16 k-points) and 8.6 min (with a search for the band edges over many further k-points) on 16 vCPUs (AMD EPYC).", "Together these used 3.2 vCPU-hours."]}}